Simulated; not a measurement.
{"series": "on β-Si₃N₄(0001) with 6.0 NH₂ and 6.0 NH per nm²: first HfCl₄ binds at N–H and loses Cl as HCl; then NH₃ replaces the grafted group's Cl with NH₂, releasing HCl (three times); and in this step SiH₂L₂ binds at the grafted group's N–H and loses L as HL", "what_changes": "the ligand L", "about": "These values are gathered from the members' own records, and the series may have further members that aren't given here. A pair of members is compared in the methods that have both. The methods disagree on it if two put it in opposite orders, each by more than any stated margin, and it's otherwise too close to tell if one is within that margin. Signs are counted likewise. A percentage is null where the mean size is within the margin. Agreement between methods doesn't show that they're right.", "quantities": [{"quantity": "the largest rise on the whole way from the reactants to the products, any desorption included, in eV", "methods_and_checks": ["Plane-wave PAW DFT on slabs in the DFT code, with no zero-point terms. A learned potential proposed the structures, r²SCAN+rVV10 converged them, and any other method is a single point on those. This sort of step missed our check against measurements. Against 4 measured apparent activation energies, of silanes with silica's OH and of water with Al–CH₃, with zero-point terms added, r²SCAN+rVV10 was off by 0.27 eV on average (31% of their mean size), and too low in 2. On the same structures the error was 0.26 eV (30%) in HSE06-D3(BJ), 0.28 eV (33%) in rev-vdW-DF2, 0.48 eV (56%) in RPBE. Of 5 differences over 0.3 eV between those cases, r²SCAN+rVV10 had the right sign in 3, and was off by 0.45 eV (55%) on average. One reference was measured in supercritical CO₂, and one is our slope through two measured rates. No barrier of a metal precursor, or on a nitride, was checked. As a rough test of energies, one molecule's ligand exchanges in r²SCAN+rVV10 released this share of a whole cycle's measured heat, which includes the film's condensation: 72% for Al₂O₃. RPBE has no dispersion term, so can put a state that dispersion binds, as it does a large adsorbed molecule, far too high. The methods' agreement is therefore also counted without it."], "members": [{"member": "Cl", "note": "Its own record lists a doubt. It counts from a metastable form of the surface, which other members may not. Its largest rise ends at a product far above its lowest. In such a lowest product the bridging N usually keeps both its H atoms, and the graft can gain a further bond to the surface, which the value includes.", "r²SCAN+rVV10": 1.64, "HSE06-D3(BJ)": 1.68, "rev-vdW-DF2": 1.54, "RPBE": 1.04, "ωB97M-V": 1.56}, {"member": "I", "note": "Its own record lists a doubt. It counts from a metastable form of the surface, which other members may not.", "r²SCAN+rVV10": 1.97, "HSE06-D3(BJ)": 2.11, "rev-vdW-DF2": 1.8, "RPBE": 1.35, "ωB97M-V": 1.95}], "agreement": {"margin": 0.03, "all methods but RPBE": {"on_each_member's_sign": {"agree": 2, "disagree": 0}, "on_each_pair's_order": {"agree": 1, "disagree": 0}}, "all methods": {"on_each_member's_sign": {"agree": 2, "disagree": 0}, "on_each_pair's_order": {"agree": 1, "disagree": 0}}, "HSE06-D3(BJ) against r²SCAN+rVV10": {"on_each_member's_sign": {"agree": 2, "disagree": 0}, "on_each_pair's_order": {"agree": 1, "disagree": 0}, "mean_difference": 0.09, "mean_absolute_difference_as_percent_of_the_mean_size": 5.0, "mean_absolute_difference_in_changes_between_members_as_percent_of_their_mean_size": 30.3}, "rev-vdW-DF2 against r²SCAN+rVV10": {"on_each_member's_sign": {"agree": 2, "disagree": 0}, "on_each_pair's_order": {"agree": 1, "disagree": 0}, "mean_difference": -0.135, "mean_absolute_difference_as_percent_of_the_mean_size": 7.5, "mean_absolute_difference_in_changes_between_members_as_percent_of_their_mean_size": 21.2}, "ωB97M-V against r²SCAN+rVV10": {"on_each_member's_sign": {"agree": 2, "disagree": 0}, "on_each_pair's_order": {"agree": 1, "disagree": 0}, "mean_difference": -0.05, "mean_absolute_difference_as_percent_of_the_mean_size": 2.8, "mean_absolute_difference_in_changes_between_members_as_percent_of_their_mean_size": 18.2}, "RPBE against r²SCAN+rVV10": {"on_each_member's_sign": {"agree": 2, "disagree": 0}, "on_each_pair's_order": {"agree": 1, "disagree": 0}, "mean_difference": -0.61, "mean_absolute_difference_as_percent_of_the_mean_size": 33.8, "mean_absolute_difference_in_changes_between_members_as_percent_of_their_mean_size": 6.1}}}, {"quantity": "the adsorption energy, in eV", "methods_and_checks": ["Plane-wave PAW DFT on slabs in the DFT code, with no zero-point terms. A learned potential proposed the structures, r²SCAN+rVV10 converged them, and any other method is a single point on those. This sort of step missed our check against measurements. Against 4 measured apparent activation energies, of silanes with silica's OH and of water with Al–CH₃, with zero-point terms added, r²SCAN+rVV10 was off by 0.27 eV on average (31% of their mean size), and too low in 2. On the same structures the error was 0.26 eV (30%) in HSE06-D3(BJ), 0.28 eV (33%) in rev-vdW-DF2, 0.48 eV (56%) in RPBE. Of 5 differences over 0.3 eV between those cases, r²SCAN+rVV10 had the right sign in 3, and was off by 0.45 eV (55%) on average. One reference was measured in supercritical CO₂, and one is our slope through two measured rates. No barrier of a metal precursor, or on a nitride, was checked. As a rough test of energies, one molecule's ligand exchanges in r²SCAN+rVV10 released this share of a whole cycle's measured heat, which includes the film's condensation: 72% for Al₂O₃. RPBE has no dispersion term, so can put a state that dispersion binds, as it does a large adsorbed molecule, far too high. The methods' agreement is therefore also counted without it."], "members": [{"member": "Cl", "note": "Its own record lists a doubt. It counts from a metastable form of the surface, which other members may not. Its largest rise ends at a product far above its lowest. In such a lowest product the bridging N usually keeps both its H atoms, and the graft can gain a further bond to the surface, which the value includes.", "r²SCAN+rVV10": -1.79, "HSE06-D3(BJ)": -1.9, "rev-vdW-DF2": -1.65, "RPBE": -0.83, "ωB97M-V": -1.82}, {"member": "I", "note": "Its own record lists a doubt. It counts from a metastable form of the surface, which other members may not.", "r²SCAN+rVV10": -1.96, "HSE06-D3(BJ)": -2.2, "rev-vdW-DF2": -1.74, "RPBE": -0.68, "ωB97M-V": -2.01}], "agreement": {"margin": 0.03, "all methods but RPBE": {"on_each_member's_sign": {"agree": 2, "disagree": 0}, "on_each_pair's_order": {"agree": 1, "disagree": 0}}, "all methods": {"on_each_member's_sign": {"agree": 2, "disagree": 0}, "on_each_pair's_order": {"agree": 0, "disagree": 1}}, "HSE06-D3(BJ) against r²SCAN+rVV10": {"on_each_member's_sign": {"agree": 2, "disagree": 0}, "on_each_pair's_order": {"agree": 1, "disagree": 0}, "mean_difference": -0.175, "mean_absolute_difference_as_percent_of_the_mean_size": 9.3, "mean_absolute_difference_in_changes_between_members_as_percent_of_their_mean_size": 76.5}, "rev-vdW-DF2 against r²SCAN+rVV10": {"on_each_member's_sign": {"agree": 2, "disagree": 0}, "on_each_pair's_order": {"agree": 1, "disagree": 0}, "mean_difference": 0.18, "mean_absolute_difference_as_percent_of_the_mean_size": 9.6, "mean_absolute_difference_in_changes_between_members_as_percent_of_their_mean_size": 47.1}, "ωB97M-V against r²SCAN+rVV10": {"on_each_member's_sign": {"agree": 2, "disagree": 0}, "on_each_pair's_order": {"agree": 1, "disagree": 0}, "mean_difference": -0.04, "mean_absolute_difference_as_percent_of_the_mean_size": 2.1, "mean_absolute_difference_in_changes_between_members_as_percent_of_their_mean_size": 11.8}, "RPBE against r²SCAN+rVV10": {"on_each_member's_sign": {"agree": 2, "disagree": 0}, "on_each_pair's_order": {"agree": 0, "disagree": 1}, "mean_difference": 1.12, "mean_absolute_difference_as_percent_of_the_mean_size": 59.7, "mean_absolute_difference_in_changes_between_members_as_percent_of_their_mean_size": 188.2}}}, {"quantity": "the reaction energy, in eV", "methods_and_checks": ["Plane-wave PAW DFT on slabs in the DFT code, with no zero-point terms. A learned potential proposed the structures, r²SCAN+rVV10 converged them, and any other method is a single point on those. This sort of step missed our check against measurements. Against 4 measured apparent activation energies, of silanes with silica's OH and of water with Al–CH₃, with zero-point terms added, r²SCAN+rVV10 was off by 0.27 eV on average (31% of their mean size), and too low in 2. On the same structures the error was 0.26 eV (30%) in HSE06-D3(BJ), 0.28 eV (33%) in rev-vdW-DF2, 0.48 eV (56%) in RPBE. Of 5 differences over 0.3 eV between those cases, r²SCAN+rVV10 had the right sign in 3, and was off by 0.45 eV (55%) on average. One reference was measured in supercritical CO₂, and one is our slope through two measured rates. No barrier of a metal precursor, or on a nitride, was checked. As a rough test of energies, one molecule's ligand exchanges in r²SCAN+rVV10 released this share of a whole cycle's measured heat, which includes the film's condensation: 72% for Al₂O₃. RPBE has no dispersion term, so can put a state that dispersion binds, as it does a large adsorbed molecule, far too high. The methods' agreement is therefore also counted without it."], "members": [{"member": "Cl", "note": "Its own record lists a doubt. It counts from a metastable form of the surface, which other members may not. Its largest rise ends at a product far above its lowest. In such a lowest product the bridging N usually keeps both its H atoms, and the graft can gain a further bond to the surface, which the value includes.", "r²SCAN+rVV10": -0.79, "HSE06-D3(BJ)": -0.88, "rev-vdW-DF2": -0.74, "RPBE": -0.37, "ωB97M-V": -0.86}, {"member": "I", "note": "Its own record lists a doubt. It counts from a metastable form of the surface, which other members may not.", "r²SCAN+rVV10": -0.4, "HSE06-D3(BJ)": -0.46, "rev-vdW-DF2": -0.34, "RPBE": 0.16, "ωB97M-V": -0.5}], "agreement": {"margin": 0.03, "all methods but RPBE": {"on_each_member's_sign": {"agree": 2, "disagree": 0}, "on_each_pair's_order": {"agree": 1, "disagree": 0}}, "all methods": {"on_each_member's_sign": {"agree": 1, "disagree": 1}, "on_each_pair's_order": {"agree": 1, "disagree": 0}}, "HSE06-D3(BJ) against r²SCAN+rVV10": {"on_each_member's_sign": {"agree": 2, "disagree": 0}, "on_each_pair's_order": {"agree": 1, "disagree": 0}, "mean_difference": -0.075, "mean_absolute_difference_as_percent_of_the_mean_size": 12.6, "mean_absolute_difference_in_changes_between_members_as_percent_of_their_mean_size": 7.7}, "rev-vdW-DF2 against r²SCAN+rVV10": {"on_each_member's_sign": {"agree": 2, "disagree": 0}, "on_each_pair's_order": {"agree": 1, "disagree": 0}, "mean_difference": 0.055, "mean_absolute_difference_as_percent_of_the_mean_size": 9.2, "mean_absolute_difference_in_changes_between_members_as_percent_of_their_mean_size": 2.6}, "ωB97M-V against r²SCAN+rVV10": {"on_each_member's_sign": {"agree": 2, "disagree": 0}, "on_each_pair's_order": {"agree": 1, "disagree": 0}, "mean_difference": -0.085, "mean_absolute_difference_as_percent_of_the_mean_size": 14.3, "mean_absolute_difference_in_changes_between_members_as_percent_of_their_mean_size": 7.7}, "RPBE against r²SCAN+rVV10": {"on_each_member's_sign": {"agree": 1, "disagree": 1}, "on_each_pair's_order": {"agree": 1, "disagree": 0}, "mean_difference": 0.49, "mean_absolute_difference_as_percent_of_the_mean_size": 82.4, "mean_absolute_difference_in_changes_between_members_as_percent_of_their_mean_size": 35.9}}}]}